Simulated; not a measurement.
{"formula": "MgScInSe3", "space_group": "Cmcm", "property": "band gap", "method": {"name": "HSE06, without phonons or spin–orbit coupling, but for the values that name the coupling", "program": "dft", "known_error": "In our tests on 150 semiconductors to which it gave 1 to 4 eV, HSE06 missed the measured gap by 0.3 eV on average, and was up to about 1 eV too narrow in ionic ones."}, "notes": ["HSE06's band edges were sought on its k-mesh, at points where the ground state's bands lie at or near their edges, and where its own levels pointed to a narrower gap. So a place that symmetry doesn't fix is usually taken from those bands, and is only rough.", "Coordinates of k are in the reciprocal axes of the conventional cell."], "values": {"band_gap_eV": 1.89, "gap_type": "indirect", "valence_top_at": "near k = (0.07, 1, 0)", "conduction_bottom_at": "zone-boundary point k = (0.5, 0.5, 0.5)", "least_direct_gap_eV": 2.27, "least_direct_gap_at": "zone-boundary point k = (0, 1, 0)", "band_gap_with_spin_orbit_eV": 1.86}, "structure": {"cell": {"a": 3.976, "b": 14.07, "c": 10.721}, "sites": [["Mg", "4c", 0, 0.4353, 0.25], ["Sc", "4a", 0, 0, 0], ["In", "4c", 0, 0.7221, 0.25], ["Se", "4c", 0, 0.0531, 0.25], ["Se", "8f", 0, 0.369, 0.0343]], "relaxed_in": "r²SCAN+rVV10", "starting_structure": "a calculated one from the Open Quantum Materials Database"}, "ground_state": {"method": "r²SCAN+rVV10", "program": "dft", "energy_above_hull_meV_per_atom": 120, "band_gap_eV": 1.49, "magnetic_order": "none"}, "notes_on_the_results": {"notes": ["The gap with spin–orbit coupling is HSE06's, less the 0.03 eV that the coupling takes from the gap in r²SCAN on this structure."]}, "run_times": {"this_property": ["HSE06 single point with band energies (12 atoms, 81 k-points, bands at 7 k-points): 32 s on 16 vCPUs (AMD EPYC).", "r²SCAN single point, 2 runs (12 atoms): 11 s (48 k-points) and 21 s (144 k-points) on 4 vCPUs.", "r²SCAN single point with band energies (12 atoms, 48 k-points, bands at 67 k-points): 11 s on 16 vCPUs (AMD EPYC).", "r²SCAN single point with band energies, 2 runs (12 atoms, 48 k-points): 17 s (bands at 22 k-points) and 24 s (bands at 44 k-points) on 4 vCPUs (Intel Xeon).", "r²SCAN+SOC single point with band energies (12 atoms, 48 k-points, with a search for the band edges over many further k-points): 18 s on 16 vCPUs (AMD EPYC).", "Together these used 21 vCPU-minutes.", "Of these, the runs added for a study of the band edges with spin–orbit coupling (methods run: r²SCAN, r²SCAN+SOC) used 13 vCPU-minutes.", "A calculation may also rest on runs that weren't added for it."]}}